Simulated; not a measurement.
{"formula": "VFeAl12", "space_group": "Amm2", "property": "orbital make-up of the electronic states", "method": {"name": "r²SCAN, with Löwdin's projections of the states", "program": "our DFT code", "known_error": "In our tests on 61 crystals, our DFT code and VASP agreed within 0.05 eV on a centre and 1 point on a share nine times in ten, but another choice of orbitals often changes a share by 10 to 60% of itself, and typically moves a centre by 0.1 eV, or by 0.3 for an early metal's d and 0.7 for a metal's p."}, "notes": ["Our DFT code projects the states on free atoms' orbitals, made orthogonal by Löwdin's method, and our own script averages over energy, so counts and shares are approximate.", "A shell's centre is the mean energy of the middle 80% of its filled states, over all its element's atoms, and its marks are the means around their 10% and 90% points. Its count includes its share of the bonds, so a formally empty shell has one too.", "Energies are from the Fermi level, and states are counted down to −12 eV, or −17 for V 3d and Al 3p. A shell may have gaps between its marks, so its centre is a mean and needn't be a level. Weight in a distant band can pull a mark far out, and the centre too.", "Densities of states are of both spins, and are converged to about 5%, except beside narrow peaks and in dips. Those at the Fermi level are averaged over about 0.1 eV, so beside a steep edge they take in its tail.", "The rest of the states lies in shells that aren't named, such as most elements' outer s, or in no orbital, as between the atoms. Most metals' empty p shells aren't projected on, so their neighbours' counts and shares take in part of that weight.", "The remaining notes are on the crystal's structure and ground state.", "r²SCAN puts the magnetic metals Cr, Fe and Co too low in energy beside many of their compounds, so one that has been made can seem unstable, most of all where that element is among its competing phases."], "caution": "The crystal's structure or ground state is in some doubt; see the notes after the results.", "values": {"filled_shells": {"V 3d": {"electrons_per_atom": 4.3, "centre_eV": -1.32, "lower_mark_eV": -3.8, "upper_mark_eV": -0.3}, "Fe 3d": {"electrons_per_atom": 7.2, "centre_eV": -1.62, "lower_mark_eV": -3.4, "upper_mark_eV": -0.5}, "Al 3p": {"electrons_per_atom": 2.1, "centre_eV": -4.05, "lower_mark_eV": -8.4, "upper_mark_eV": -0.8}}, "states_at_the_fermi_level_per_eV_per_atom": 0.31, "mean_states_per_eV_per_atom_in_ranges_from_the_fermi_level": {"−1.5 to 0 eV": 0.6, "−0.3 to 0 eV": 0.45, "0 to 0.3 eV": 0.29, "0 to 1.5 eV": 0.36}, "shares_at_the_fermi_level_percent": {"Al 3p": 45, "V 3d": 24, "Fe 3d": 15, "the rest": 17}, "states_at_the_fermi_level_per_eV_per_atom_of_its_element": {"V 3d": 1.03, "Fe 3d": 0.63, "Al 3p": 0.16}}, "structure": {"cell": {"a": 8.859, "b": 7.549, "c": 6.461}, "sites": [["V", "2a", 0, 0, 0], ["Fe", "2b", 0.5, 0, 0.0814], ["Al", "4c", 0.1517, 0, 0.6736], ["Al", "4c", 0.3512, 0, 0.3917], ["Al", "4d", 0, 0.1877, 0.3246], ["Al", "4e", 0.5, 0.1821, 0.7496], ["Al", "8f", 0.2566, 0.1731, 0.033]], "relaxed_in": "r²SCAN", "starting_structure": "a guess, made by putting other elements into another crystal's structure, and relaxing or resizing it with learned potentials"}, "ground_state": {"method": "r²SCAN", "program": "our DFT code", "energy_above_hull_meV_per_atom": 67, "magnetic_order": "antiferromagnetic"}, "notes_on_the_results": {"notes": ["Within 1.5 eV of the Fermi level the density of states, per eV and atom and averaged over about 0.1 eV, is highest (0.81) at −0.90 eV. It stays above half of that from −1.58 to −0.12 eV, which reaches beyond those 1.5 eV. Within 1.5 eV of the Fermi level it is lowest (0.29) at +0.50 eV.", "The remaining notes are on the crystal's structure and ground state.", "DFT often gives a metal weak moments that the real one lacks, so this one's may not be real."]}, "run_times": {"this_property": ["Our DFT code, r²SCAN single point with density of states (28 atoms, 120 k-points, 720-point k-mesh for the density of states, spin-polarised): 2.6 min on 16 vCPUs (AMD EPYC)."]}}